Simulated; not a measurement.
{"formula": "OsC3O3I2", "space_group": "C2/m", "property": "relaxed structure and formation energy", "method": {"name": "r²SCAN+rVV10", "program": "our DFT code", "known_error": "On crystals of molecules or chains in our tests, it missed measured formation enthalpies by 0.07 eV per atom and volumes by 3% on average. Its competing phases and elements may have used any of our builds. Put on one zero, their energies agreed within 0.13 meV per atom in nine of ten, but about one magnetic run in fifty ended in another state."}, "notes": ["A learned potential took the relaxation's first steps, and DFT finished it. No distortion of lower symmetry was looked for, except any that an order of spins or orbitals brings, so the crystal may be unstable against one.", "The values with spin–orbit coupling rest on a further run, with no atom moved. All the others leave it out. In our tests on six compounds, our DFT code and VASP differed by 0.01 eV per atom on average in the coupling's effect on the formation energy.", "The hull is built from a list of measured and predicted phases of these elements, in the same method. Most of those were relaxed by a learned potential and then loosely by DFT, which in a few left the potential's cell as it was.", "In our tests the cohesive energies of 22 transition metals missed by 0.4 eV per atom on average, and a compound carries its elements' errors in proportion.", "The cohesive energy is relative to free atoms, and not to free molecules.", "A label such as C1 counts that element's sites, in the structure's order.", "Our list of phases has no other structure of this formula, so none was compared.", "In a crystal of molecules, the gap in r²SCAN+rVV10 was typically 35 to 45% narrower than by G₀W₀ in our tests.", "With spin–orbit coupling a gap in r²SCAN+rVV10 is usually too narrow, so it needn't be nearer the real one than the gap without."], "structure": {"cell": {"a": 10.949, "b": 7.734, "c": 9.567, "beta": 107.82}, "sites": [["Os", "4i", 0.07, 0, 0.2264], ["C", "4i", 0.242, 0, 0.2202], ["C", "8j", 0.0986, 0.1819, 0.365], ["O", "4i", 0.3468, 0, 0.2227], ["O", "8j", 0.1118, 0.2969, 0.4429], ["I", "4g", 0, 0.2411, 0], ["I", "4i", 0.1798, 0, 0.7617]], "relaxed_in": "r²SCAN+rVV10", "before_relaxation": {"source": "a calculated one from the Materials Project", "space_group": "C2/m", "cell": {"a": 11.196, "b": 7.804, "c": 9.836, "beta": 107.25}, "sites": [["Os", "4i", 0.0683, 0, 0.2221], ["C", "4i", 0.2373, 0, 0.2147], ["C", "8j", 0.0948, 0.1822, 0.3569], ["O", "4i", 0.3415, 0, 0.2173], ["O", "8j", 0.1083, 0.2974, 0.4339], ["I", "4g", 0, 0.2403, 0], ["I", "4i", 0.1782, 0, 0.7687]]}}, "values": {"formation_energy_eV_per_atom": -0.655, "energy_above_hull_meV_per_atom": 39, "cohesive_energy_eV_per_atom": 5.45, "band_gap_eV": 2.25, "gap_is_direct": false, "least_direct_gap_eV": 2.31, "density_g_per_cm3": 4.55, "volume_Å3_per_atom": 21.42, "magnetic_order": "none", "formation_energy_with_spin_orbit_eV_per_atom": -0.644, "band_gap_with_spin_orbit_eV": 2.02, "least_direct_gap_with_spin_orbit_eV": 2.11, "dimensions_of_bonding": 0, "is_polar": false, "nearest_neighbours_Å": {"C–O": 1.14, "Os–C": 1.89, "Os–I": 2.77}, "neighbours": {"Os": "3 C (2 at 1.89 and 1 at 1.90 Å) and 3 I (1 at 2.77 and 2 at 2.78 Å) [OsC₃I₃ octahedron, angles 84 to 96°]", "C1 and C2": "1 O at 1.14 Å and 1 Os at 1.89 to 1.90 Å (O–C–Os 176 to 177°)", "O1 and O2": "1 C at 1.14 Å", "I1": "2 Os at 2.78 Å (96° apart)", "I2": "1 Os at 2.77 Å"}, "shortest_distances_of_other_pairs_Å": {"Os–O": 3.03}, "lowest_mixture_of_other_formulas": [{"formula": "OsC2O2I2", "space_group": "C2/c", "share_of_atoms": 0.778, "formation_energy_eV_per_atom": -0.596, "structure_is_from": "our own calculations"}, {"formula": "CO2", "space_group": "Pa-3", "share_of_atoms": 0.167, "formation_energy_eV_per_atom": -1.384, "structure_is_from": "the Materials Project"}, {"formula": "C", "share_of_atoms": 0.056}], "energy_above_that_mixture_meV_per_atom": 39}, "notes_on_the_results": {"notes": ["Through its 3 I, Os shares an edge with 1 Os. That count leaves out C and O.", "The strongest bonds, judged by their lengths, form separate Os₂C₆O₆I₄ groups, and the shortest contact between those is O–O at 2.97 Å.", "The formation energy is relative to hcp Os, graphite, O₂ molecules and solid I₂.", "No moments survive from a start with parallel spins.", "The band gap is indirect, from the zone-boundary point k = (1, 0, 0) to a point near k = (0, 0.37, 0.5). The least direct gap lies at a point near k = (0, 0.27, 0.5). Here k is in the reciprocal axes of the conventional cell."]}, "run_times": {"relaxation_and_ground_state": ["Our DFT code, r²SCAN+rVV10 single point (18 atoms, 30 k-points, spin-polarised): 11 s on 16 vCPUs (AMD EPYC).", "Our DFT code, r²SCAN+rVV10 single point (18 atoms, 18 k-points): 11 s on 4 vCPUs (AMD EPYC).", "Our DFT code, r²SCAN+rVV10 relaxation, 2 runs (18 atoms): 11 s (96 k-points, 2 steps) and 18 s (30 k-points, 10 steps) on 16 vCPUs (AMD EPYC).", "Our DFT code, r²SCAN+rVV10 single point with band energies, 2 runs (18 atoms, 30 k-points): 7 s (bands at 28 k-points) and 12 s (bands at 62 k-points) on 16 vCPUs.", "Our DFT code, r²SCAN+rVV10 single point with band energies (18 atoms, 30 k-points, bands at 8 k-points): 15 s on 4 vCPUs (AMD EPYC).", "Our DFT code, r²SCAN+rVV10+SOC single point with band energies, 2 runs (18 atoms, 18 k-points): 12 s (bands at 12 k-points) and 14 s (with a search for the band edges over many further k-points) on 16 vCPUs (AMD EPYC).", "Together these used 24 vCPU-minutes."]}}